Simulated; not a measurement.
{"formula": "RbNbV2O8", "space_group": "Pnma", "property": "electric field gradients and quadrupole couplings", "method": {"name": "r²SCAN", "program": "dft", "known_error": "In our tests on 74 crystals, 83 quadrupole couplings of various elements lay typically 10% from the measured ones, and within 25% four times in five, though small ones can be far off."}, "notes": ["The gradients are for atoms at rest. Vzz is the tensor's principal value of largest size. A coupling is the size of eQVzz/h, for the isotope's tabulated quadrupole moment Q (Stone, IAEA, INDC(NDS)-0833, 2021). A site's number counts its element's sites in the structure's order.", "The remaining notes are on the crystal's structure and ground state.", "In a chromate or an alkali metal's vanadate, the gap in r²SCAN can be too wide, as four were by 15 to 23% in our tests."], "caution": "Some of these results are doubtful; see the notes after them.", "values": {"sites": {"Rb": {"Vzz_1e21_V_per_m2": 1.36, "asymmetry": 0.95, "isotope": "87Rb", "quadrupole_coupling_size_MHz": 4.4, "highest_NQR_line_MHz": 2.51}, "Nb": {"Vzz_1e21_V_per_m2": -2.0, "asymmetry": 0.37, "Vzz_axis": "at 36° to its shortest bond (to O)", "isotope": "93Nb", "quadrupole_coupling_size_MHz": 15.5, "highest_NQR_line_MHz": 2.55}, "V1": {"Vzz_1e21_V_per_m2": -2.62, "asymmetry": 0.18, "isotope": "51V", "quadrupole_coupling_size_MHz": 3.29, "highest_NQR_line_MHz": 0.703}, "V2": {"Vzz_1e21_V_per_m2": -2.33, "asymmetry": 0.56, "isotope": "51V", "quadrupole_coupling_size_MHz": 2.93, "highest_NQR_line_MHz": 0.607}, "O1": {"Vzz_1e21_V_per_m2": 3.11, "asymmetry": 0.85, "isotope": "17O", "quadrupole_coupling_size_MHz": 1.92, "highest_NQR_line_MHz": 0.521}, "O2": {"Vzz_1e21_V_per_m2": -2.72, "asymmetry": 0.95, "isotope": "17O", "quadrupole_coupling_size_MHz": 1.68, "highest_NQR_line_MHz": 0.449}, "O3": {"Vzz_1e21_V_per_m2": 0.43, "asymmetry": 0.71, "isotope": "17O", "quadrupole_coupling_size_MHz": 0.268, "highest_NQR_line_MHz": 0.074}, "O4": {"Vzz_1e21_V_per_m2": -0.47, "asymmetry": 0.23, "isotope": "17O", "quadrupole_coupling_size_MHz": 0.293, "highest_NQR_line_MHz": 0.087}, "O5": {"Vzz_1e21_V_per_m2": 3.1, "asymmetry": 0.45, "isotope": "17O", "quadrupole_coupling_size_MHz": 1.92, "highest_NQR_line_MHz": 0.555}, "O6": {"Vzz_1e21_V_per_m2": 2.6, "asymmetry": 0.76, "isotope": "17O", "quadrupole_coupling_size_MHz": 1.61, "highest_NQR_line_MHz": 0.443}}}, "structure": {"cell": {"a": 14.878, "b": 5.598, "c": 9.094}, "sites": [["Rb", "4c", 0.1112, 0.25, 0.0565], ["Nb", "4c", 0.1605, 0.25, 0.5028], ["V", "4c", 0.3369, 0.25, 0.2476], ["V", "4c", 0.4388, 0.25, 0.8164], ["O", "4c", 0.0385, 0.25, 0.5858], ["O", "4c", 0.2828, 0.25, 0.4195], ["O", "4c", 0.4437, 0.25, 0.2733], ["O", "4c", 0.4577, 0.25, 0.6411], ["O", "8d", 0.1246, 0.0032, 0.3602], ["O", "8d", 0.1953, 0.0014, 0.6475]], "relaxed_in": "r²SCAN", "starting_structure": "a calculated one from the Materials Project"}, "ground_state": {"method": "r²SCAN", "program": "dft", "energy_above_hull_meV_per_atom": 0, "magnetic_order": "none"}, "notes_on_the_results": {"notes": ["By Löwdin's projections, Nb's d orbitals hold 2.97 electrons, and dxy + dx²−y² − (dxz + dyz)/2 − dz² is −0.02, with z along the axis of Vzz. These counts move charge from anions to cations, so they compare only between sites with like neighbours, and to about 0.03 electron. A positive imbalance makes Vzz more positive, but uneven p orbitals, which aren't counted, often outweigh it.", "Where the asymmetry is near 1, Vzz's sign and axis say little."]}, "run_times": {"this_property": ["r²SCAN single point with electric field gradients (48 atoms, 60 k-points): 39 s on 16 vCPUs (AMD EPYC).", "r²SCAN single point (48 atoms, 60 k-points): 46 s on 16 vCPUs (AMD EPYC).", "Together these used 23 vCPU-minutes."]}}